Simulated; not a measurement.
{"formula": "LiSr2PuSe4", "space_group": "P2/m", "property": "magnetic ground state among collinear orders", "method": {"name": "r²SCAN+rVV10", "program": "dft", "known_error": "On compounds of Ce, Yb and the actinides in our tests, it told rightly whether a magnet has a net moment or is an antiferromagnet in 29 of 41, and gave moments to 30 of 43 that have no magnetic order."}, "notes": ["The moments are spins alone, and a site's is that within a sphere whose radius is about 0.4 of its atom's shortest bond.", "A label such as Se1 counts that element's sites, in the structure's order.", "The values with spin–orbit coupling rest on a further run, with no atom moved and the spins started along c. All the others leave it out. A small change in an actinide's spin doesn't show that the coupling matters little.", "A partly filled 5f shell has several states in r²SCAN, and a calculation can end in one that is up to 0.1 eV per atom above the lowest, with another gap and another ranking of the magnetic orders.", "The moments on plutonium are the spins alone, without the orbital moment, which opposes the spin and is usually as large or larger. The real moments on plutonium, and their order, may be quite different, or they may vanish. With five 5f electrons plutonium's real moment is about 1 μB at most, and with six it is zero, so a larger spin here doesn't mean a larger real moment.", "r²SCAN puts the filled 5f levels of plutonium too high and the empty ones too low, so the real gap may be much wider than r²SCAN's."], "caution": "Some of these results are doubtful; see the notes after them.", "values": {"magnetic_order": "antiferromagnetic", "kind_of_order_is_decided_in_this_method": false, "net_moment_μB_per_formula_unit": 0.0, "site_moments_μB": {"Pu": [4.82, -4.82], "Se1": [0.04, -0.04]}, "with_spin_orbit": {"sizes_of_spin_moments_μB": {"Pu": 4.63}}, "without_it_on_the_same_k_points": {"sizes_of_spin_moments_μB": {"Pu": 4.82}}, "list_of_orders": [{"order": "the ground state's order (spins opposed in none of the Pu–Pu pairs at 4.31 Å, all at 7.32 Å and none at 7.35 Å)", "energy_meV_per_magnetic_atom": -24}, {"order": "spins opposed in none of the Pu–Pu pairs at 4.31 Å, none at 7.32 Å and all at 7.35 Å", "energy_meV_per_magnetic_atom": -24}, {"order": "spins opposed in none of the Pu–Pu pairs at 4.31 Å, all at 7.32 Å and all at 7.35 Å", "energy_meV_per_magnetic_atom": -22}, {"order": "spins opposed in all of the Pu–Pu pairs at 4.31 Å, all at 7.32 Å and none at 7.35 Å", "energy_meV_per_magnetic_atom": -15.9}, {"order": "parallel spins", "energy_meV_per_magnetic_atom": 0}]}, "structure": {"cell": {"a": 7.318, "b": 4.31, "c": 7.351, "beta": 109.02}, "sites": [["Li", "1a", 0, 0, 0], ["Sr", "1f", 0, 0.5, 0.5], ["Sr", "1g", 0.5, 0, 0.5], ["Pu", "1e", 0.5, 0.5, 0], ["Se", "2m", 0.2547, 0, 0.7693], ["Se", "2n", 0.2479, 0.5, 0.2337]], "relaxed_in": "r²SCAN+rVV10", "starting_structure": "a calculated one from the Alexandria database"}, "ground_state": {"method": "r²SCAN+rVV10", "program": "dft", "energy_above_hull_meV_per_atom": 54}, "notes_on_the_results": {"notes": ["By their coarse meshes of k-points, the list's energies can be several meV off.", "The magnetic order is undecided, since the lowest states are too close to rank with confidence. One of them has a net moment of 5.0 μB per formula unit, and the values are for another. Spins are parallel out to 4.31 Å, and opposed in all of the Pu–Pu pairs at 7.32 Å and in none at 7.35 Å. The spins form alternating (100) layers, 6.9 Å apart.", "This is the lowest state found from eight collinear starts. The list's distances and energies, per Pu, are from rougher runs with fewer k-points, on the structure relaxed from parallel spins. With the full k-points, and relaxed only where that promised a gain, this state lies 0.3 meV per Pu below parallel spins. Relaxing this order promised next to no gain, so its structure is the one to which the parallel start relaxed. The list leaves out further states, from −15.8 up.", "The list's differences are far larger than the final runs', so its states probably have other fillings of the orbitals, and those differences aren't couplings of the spins."]}}